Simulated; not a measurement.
{"formula": "CoPt7", "space_group": "Fm-3m", "property": "surface energy and work function", "of": {"face": "(1 1 0)", "termination": "half a plane of Pt, with CoPt3 at 1.38 Å beneath it as cut"}, "method": {"name": "r²SCAN on a slab", "program": "dft", "known_error": "In our r²SCAN tests on four faces of Fe and Ni, work functions were 0.25 to 1.0 eV too low, and Fe's mean surface energy matched measurement; other magnets' are untested."}, "notes": ["The slab was started in the crystal's magnetic order, and no other was tried at the face.", "The surface stress is rough: in our test on one face of a metal, it went from 0.8 to 1.9 N/m with the mesh and the thickness.", "The moments are sizes, for each element's outermost atoms, however deep those lie. Each is within a sphere whose radius is about 0.4 of its atom's shortest bond, so a change in that bond at the face changes the value by that alone.", "The cut leaves half of one plane on each side, and a face that ends in a whole plane can have very different values.", "The cut breaks 41.6 Pt–Pt (2.77 Å) and 13.9 Co–Pt (2.77 Å) bonds per nm², for the two new faces together.", "The slab is bare and stoichiometric. A learned potential (PET-OMat) chose its cut and starting positions, from which r²SCAN relaxed it. A reconstruction may have been missed, and no other thickness was tried.", "The values leave out spin–orbit coupling.", "The remaining notes are on the crystal's structure and ground state.", "r²SCAN puts the magnetic metals Cr, Fe and Co too low in energy beside many of their compounds, so one that has been made can seem unstable, most of all where that element is among its competing phases.", "r²SCAN can give a metal moments that are too large, or that the real one lacks, and can choose the wrong order."], "values": {"surface_energy_J_per_m2": 2.0, "work_function_eV": 5.22, "tensile_surface_stress_averaged_over_directions_N_per_m": 3.0, "outer_atoms_move_out_from_slab_middle_A": {"Pt": -0.22}, "moment_within_spheres_of_topmost_atoms_μB": {"Pt": 0.24, "Co": 2.38}, "their_moment_within_spheres_in_the_crystal_μB": {"Pt": 0.36, "Co": 2.37}}, "structure": {"cell": {"a": 7.821}, "sites": [["Co", "4a", 0, 0, 0], ["Pt", "4b", 0.5, 0.5, 0.5], ["Pt", "24d", 0, 0.25, 0.25]], "relaxed_in": "r²SCAN", "starting_structure": "a calculated one from the Alexandria database", "slab": {"atoms": 32, "thickness_A": 11.1, "surface_cell": {"a": 5.53, "b": 7.82, "gamma": 90.0}}}, "ground_state": {"method": "r²SCAN", "program": "dft", "energy_above_hull_meV_per_atom": 3, "magnetic_order": "ferromagnetic"}, "notes_on_the_results": {"notes": ["Another cut of this face gives 2.11 J/m², as the mean of its two sides."]}, "run_times": {"this_property": ["The learned potential PET-OMat, first guess at the structure, which DFT may not use (8 atoms): 10 s on 4 vCPUs (AMD EPYC).", "The learned potential PET-OMat, screening and relaxations of candidate slabs, 3 runs (at most 96 atoms): from 29 s (1 face) to 2.4 min (7 faces) on 16 vCPUs (AMD EPYC), summing to 3.6 min.", "r²SCAN relaxation in a fixed cell, 4 runs (spin-polarised, cell with vacuum): from 52 s (24 atoms, 49 k-points, 4 steps) to 2.2 min (32 atoms, 35 k-points, 5 steps) on 16 vCPUs (AMD EPYC), summing to 5.6 min.", "r²SCAN single point, 4 runs (spin-polarised, cell with vacuum): from 39 s (24 atoms, 100 k-points) to 2.8 min (32 atoms, 70 k-points) on 16 vCPUs (AMD EPYC), summing to 6.6 min.", "r²SCAN single point, 3 runs (8 atoms, spin-polarised): from 2.3 min (1,500 k-points) to 5.8 min (1,680 k-points) on 4 vCPUs (AMD EPYC), summing to 12 min.", "Together these used 5.0 vCPU-hours.", "These runs were for 4 cuts of its faces together."]}}